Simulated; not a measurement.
{"formula": "H3BO3", "space_group": "P-1", "property": "relaxed structure and formation energy", "method": {"name": "r²SCAN+rVV10", "program": "dft", "known_error": "On molecular and organic crystals with hydrogen in our tests, none with a Hubbard U, it put 14 formation energies 0.1 eV per atom below their measured enthalpies, and made volumes 5% too small, on average. Its competing phases and elements may have used any of our builds. Put on one zero, their energies agreed within 0.13 meV per atom in nine of ten, but about one magnetic run in fifty ended in another state."}, "notes": ["A learned potential took the relaxation's first steps, and DFT finished it. No distortion of lower symmetry was looked for, except any that an order of spins or orbitals brings, so the crystal may be unstable against one.", "The hull is built from a list of measured and predicted phases of these elements, in the same method. Most of those were relaxed by a learned potential and then loosely by DFT, which in a few left the potential's cell as it was.", "The formation energy leaves out zero-point energy, which matters with so much hydrogen.", "The cohesive energy is relative to free atoms, and not to free molecules.", "A label such as H1 counts that element's sites, in the structure's order.", "In a crystal of molecules, the gap in r²SCAN+rVV10 was typically 35 to 45% narrower than by G₀W₀ in our tests."], "structure": {"cell": {"a": 6.037, "b": 6.93, "c": 6.956, "alpha": 119.68, "beta": 92.17, "gamma": 102.5}, "sites": [["H", "2i", 0.2345, 0.2669, 0.0206], ["H", "2i", 0.239, 0.0511, 0.4549], ["H", "2i", 0.2536, 0.693, 0.1641], ["H", "2i", 0.2544, 0.9111, 0.7308], ["H", "2i", 0.2573, 0.3457, 0.3848], ["H", "2i", 0.2596, 0.622, 0.8051], ["B", "2i", 0.2327, 0.3103, 0.7593], ["B", "2i", 0.2669, 0.6535, 0.4288], ["O", "2i", 0.2204, 0.1783, 0.8554], ["O", "2i", 0.2354, 0.2142, 0.5339], ["O", "2i", 0.2455, 0.5399, 0.8885], ["O", "2i", 0.2603, 0.7804, 0.3288], ["O", "2i", 0.2712, 0.7524, 0.655], ["O", "2i", 0.2658, 0.4269, 0.301]], "relaxed_in": "r²SCAN+rVV10", "before_relaxation": {"source": "a calculated one from the Materials Project", "space_group": "P-1", "cell": {"a": 6.225, "b": 6.899, "c": 6.913, "alpha": 119.77, "beta": 92.7, "gamma": 101.16}, "sites": [["H", "2i", 0.2413, 0.2675, 0.0242], ["H", "2i", 0.2441, 0.0443, 0.4494], ["H", "2i", 0.2486, 0.6872, 0.157], ["H", "2i", 0.2498, 0.9117, 0.7322], ["H", "2i", 0.2584, 0.3394, 0.3841], ["H", "2i", 0.2578, 0.622, 0.8013], ["B", "2i", 0.2393, 0.3089, 0.7577], ["B", "2i", 0.2606, 0.6486, 0.4263], ["O", "2i", 0.2302, 0.1793, 0.8571], ["O", "2i", 0.243, 0.21, 0.5305], ["O", "2i", 0.2478, 0.5391, 0.8854], ["O", "2i", 0.2519, 0.7737, 0.3233], ["O", "2i", 0.2627, 0.7496, 0.6541], ["O", "2i", 0.2642, 0.4217, 0.2999]]}}, "values": {"formation_energy_eV_per_atom": -1.633, "energy_above_hull_meV_per_atom": 0, "cohesive_energy_eV_per_atom": 4.76, "band_gap_eV": 6.84, "gap_is_direct": false, "least_direct_gap_eV": 6.9, "density_g_per_cm3": 1.69, "volume_Å3_per_atom": 8.69, "magnetic_order": "none", "dimensions_of_bonding": 0, "is_polar": false, "nearest_neighbours_Å": {"H–O": 0.99, "B–O": 1.37}, "neighbours": {"H1, H2, H3, H4, H5 and H6": "1 O at 0.99 Å, facing 1 O at 1.66 to 1.68 Å (O–H···O 177 to 179°)", "B1 and B2": "3 O at 1.37 Å", "O1, O2, O3, O4, O5 and O6": "1 H at 0.99 Å and 1 B at 1.37 Å"}, "lowest_mixture_of_other_formulas": [{"formula": "HBO2", "space_group": "P2_1/c", "share_of_atoms": 0.571, "formation_energy_eV_per_atom": -2.038, "structure_is_from": "the Materials Project"}, {"formula": "H2O", "space_group": "R-3", "share_of_atoms": 0.429, "formation_energy_eV_per_atom": -1.067, "structure_is_from": "the Materials Project"}], "energy_above_that_mixture_meV_per_atom": -11}, "measured": ["Measured: cohesive energy 3057.5 kJ/mol (298 K, standard enthalpy of atomisation).", "Measured: cohesive energy 3057.5 kJ/mol (298 K, enthalpy of atomisation at 298.15 K).", "Measured: cohesive energy 3057.5 kJ/mol, or 4.527 eV per atom (298 K, enthalpy of atomisation at 298.15 K).", "Measured: density 1.45 g/cm³ (sassolite).", "Measured: density 1.5 g/cm³.", "Measured: density 1.49 g/cm³.", "Measured: formation enthalpy -1094.3 kJ/mol (triclinic, 298 K).", "Measured: formation enthalpy -1094.8 kJ/mol (triclinic, 298 K).", "Measured: volume 9.77 Å³/atom (diffraction)."], "notes_on_the_results": {"notes": ["The strongest bonds, judged by their lengths, form separate H₃BO₃ groups, and the shortest contact between those is H–O at 1.66 Å. Between atoms other than H it is O–O at 2.65 Å.", "The formation energy is relative to H₂ molecules, α-rhombohedral B and O₂ molecules.", "Another structure of this formula, a measured one (COD 2013259) in space group P3_2, is level with the crystal, and has nearly the same volume.", "The relaxed crystal is itself among the listed phases, one from the Materials Project, and the Materials Project or the COD lists a sample in its space group.", "No moments survive from a start with parallel spins.", "The band gap is indirect, from a point near k = (0.03, 0.17, −0.39) to Γ. The least direct gap lies at Γ. Here k is in the reciprocal axes of the conventional cell."]}, "run_times": {"relaxation_and_ground_state": ["The learned potential PET-MAD, first guess at the structure, which DFT may not use (28 atoms): 16 s on 4 vCPUs (AMD EPYC).", "r²SCAN+rVV10 single point (28 atoms, 48 k-points, spin-polarised): 9 s on 16 vCPUs (AMD EPYC).", "r²SCAN+rVV10 relaxation, 2 runs (28 atoms): 9 s (180 k-points, 2 steps) and 12 s (48 k-points, 9 steps) on 16 vCPUs (AMD EPYC).", "r²SCAN+rVV10 single point with band energies, 2 runs (28 atoms, 48 k-points): 8 s (bands at 143 k-points) and 8 s (bands at 53 k-points) on 16 vCPUs (AMD EPYC).", "Together these used 13 vCPU-minutes."]}}